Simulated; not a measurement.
{"formula": "BaCu2Se2", "space_group": "Pnma", "property": "point defect", "of": {"defect": "interstitial Cu"}, "method": {"name": "HSE06 supercell at one k-point, with the atoms held where r²SCAN left them after a search in PBEsol, and corrected for its size", "program": "VASP 6.6.1, with our DFT code for the band gap and the permittivities, and pydefect 0.10.1 for the correction"}, "notes": ["Charges from +3 to −1 were calculated, in a supercell of 60 atoms whose images lie 9.6 Å apart. There, at one mean-value k-point, away from Γ, VASP relaxed ten defect structures with PBEsol, and then, with r²SCAN, the best at each charge that the defect held. A relaxation stops, often at its first step in the second functional, once it is predicted to gain under 4 meV more in the first or 8 meV in the second, and that gain is counted. One that runs out of steps may have up to 50 meV left. The size correction (after Kumagai and Oba) uses a static permittivity of 15.8 to 17.5 by axis.", "Where Cu has a partly filled d or f shell, its levels are less sure, since its structures and spins come from semilocal functionals, and a hybrid too can misplace such a shell.", "Each charge's spin was chosen at a k-point that splits degenerate levels, and in PBEsol unless another came close there, so a higher one may be the true one. Only its likeliest places were calculated, so a lower one may have been missed. Only the nearest neighbours are listed, so longer bonds may be left out.", "The remaining notes are on the crystal's structure and ground state.", "r²SCAN puts Cu's and Ag's filled d levels too high, so such a compound's gap is typically 0.6 to 1.1 eV too narrow, and can close."], "structure": {"cell": {"a": 9.576, "b": 4.198, "c": 10.783}, "sites": [["Ba", "4c", 0.2414, 0.25, 0.1772], ["Cu", "4c", 0.0555, 0.25, 0.8885], ["Cu", "4c", 0.0783, 0.25, 0.4572], ["Se", "4c", 0.341, 0.25, 0.4608], ["Se", "4c", 0.4788, 0.25, 0.8309]], "relaxed_in": "r²SCAN", "starting_structure": "a measured one from the Crystallography Open Database"}, "values": {"host_band_gap_eV": 1.69, "stable_charges": [1, 0], "transition_levels": [{"charges": "+1/0", "above_valence_band_eV": 1.65, "below_conduction_band_eV": 0.03}]}, "ground_state": {"method": "r²SCAN", "program": "our DFT code", "energy_above_hull_meV_per_atom": 1, "magnetic_order": "none"}, "notes_on_the_results": {"notes": ["VASP then ran HSE06 on three of the defect's structures and on the perfect cell, with the atoms held. Those are the states that were stable in r²SCAN or might become so, with any other spin that lay lowest in PBEsol but that neither of the two could hold, and the hybrid hasn't tested any other charge. The valence-band top is the perfect cell's highest level, moved by r²SCAN's step from its k-point to the true top, and the gap of 1.7 eV is HSE06's by our DFT code.", "As the Fermi level rises through the gap, the defect's charge goes from +1 to 0. (+1/0) lies 1.65 eV above the valence-band top and 0.03 eV below the conduction-band bottom. No negative state was found to be stable in the gap (though the crossing (0/−1) lies only 0.06 eV inside the conduction band).", "Counting from the valence-band top, the study from r²SCAN's energies, in the same gap, has (+1/0) at 1.58 eV.", "At a charge of +1, it has 3 Se at 2.28 to 2.50 Å and 3 Cu at 2.44 to 2.60 Å. At a charge of 0, with one unpaired electron and 55% of the atoms' spin on three Cu, two Se and one Ba, it has 3 Se at 2.31 to 2.55 Å and 4 Cu at 2.50 to 2.63 Å.", "The remaining notes are on the crystal's structure and ground state.", "An estimate puts this formula's other structure higher. It rests on a stored DFT result in our DFT code's r²SCAN+D3, shifted by a fit to the scale of our DFT code's r²SCAN. Only the shift depends on a structure that a learned potential relaxed."], "on_the_method": {"known_error": "This sort of defect wasn't checked systematically, but donors' levels deeper than 0.1 eV were 0.3 eV from measured ones on average, and anion vacancies' 0.5 eV."}}, "run_times": {"this_property": ["Our DFT code, r²SCAN single point (20 atoms, 24 k-points): 17 s on 4 vCPUs (AMD EPYC).", "Our DFT code, HSE06 single point (20 atoms, 63 k-points): 2.5 min on 32 vCPUs (AMD EPYC).", "Our DFT code, r²SCAN single point with band energies (20 atoms, 63 k-points, bands at 4 k-points): 33 s on 4 vCPUs (AMD EPYC).", "Our DFT code, r²SCAN DFPT Γ-point phonons, permittivity and Born charges with their ground state (20 atoms, 60 k-points, 220-point k-mesh for the density and further k-points of its own for the field's response): 11 min on 16 vCPUs (AMD EPYC).", "pydefect, finite-size charge corrections, 12 runs: 2 to 3 s each on 4 vCPUs, summing to 28 s.", "Its runs, timed or not, include those on the perfect crystal, and the semilocal search for the defect's structures."]}}